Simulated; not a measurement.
{"formula": "Sb2Se3", "space_group": "Pnma", "property": "relaxed structure and ground state", "method": {"name": "HSEsol", "program": "dft", "in_general": "The crystal is relaxed with density functional theory in a plane-wave PAW code, using HSEsol, a hybrid of PBEsol with a quarter of exact exchange at short range, with spin. DFT starts from a learned potential's guess (PET-MAD or PET-OMat) where that lies near the starting structure, and from the starting structure too where the guess goes far. A few collinear magnetic orders are tried wherever a moment survives, and the relaxation keeps the starting symmetry unless such an order lowers it. All this is at 0 K, for perfectly ordered crystals, without zero-point energy, spin–orbit coupling, a Hubbard U or long-range dispersion forces. Here r²SCAN relaxes each crystal first and searches its magnetic orders. HSEsol then relaxes it again on a coarser k-mesh, and its energy is corrected to the usual mesh by the change that r²SCAN shows between the two. In HSE06, where we tested it, that leaves an error of about 2 meV per atom in an insulator, and up to 20 in a metal. Where both functionals give a crystal no moments and a gap of over 0.15 eV, and r²SCAN shows that the coarser mesh displaces its structure, that is corrected in the same way.", "caveats": ["HSEsol keeps HSE06's screening length, which HSE06's authors chose partly by its agreement with 13 solids' measured band gaps, and this crystal may have been among them."]}, "values": {"volume_Å3_per_atom": 27.14, "density_g_per_cm3": 5.88, "formation_energy_eV_per_atom": -0.277, "band_gap_eV": 1.38, "least_direct_gap_eV": 1.4, "magnetic_order": "none"}, "structure": {"cell": {"a": 11.945, "b": 3.947, "c": 11.514}, "sites": [["Sb", "4c", 0.0324, 0.25, 0.1722], ["Sb", "4c", 0.3547, 0.25, 0.9635], ["Se", "4c", 0.0514, 0.25, 0.6284], ["Se", "4c", 0.2103, 0.25, 0.3079], ["Se", "4c", 0.3711, 0.25, 0.5545]], "relaxed_in": "HSEsol", "starting_structure": "a measured one from the Crystallography Open Database", "before_relaxation": {"space_group": "Pnma", "cell": {"a": 11.68, "b": 3.98, "c": 11.58}, "sites": [["Sb", "4c", 0.0305, 0.25, 0.172], ["Sb", "4c", 0.3522, 0.25, 0.9603], ["Se", "4c", 0.0534, 0.25, 0.6268], ["Se", "4c", 0.2132, 0.25, 0.3065], ["Se", "4c", 0.3698, 0.25, 0.5566]]}}, "measured": ["Measured at an unlisted temperature: a = 11.680 Å, b = 3.980 Å and c = 11.580 Å (Zeitschrift für anorganische und allgemeine Chemie 263, 280, 1953; COD 1537807). The relaxed volume is 0.8% larger. In the measured cell, the relaxed fractional coordinates put every atom within 0.05 Å of its measured place."], "notes_on_the_results": {"notes": ["Relaxed Sb₂Se₃: space group Pnma, 20 atoms in the primitive cell, 27.14 Å³ per atom, 5.88 g/cm³", "Neighbours: Sb1 has 6 Se (3 at 2.64 to 2.66 and 3 at 3.19 to 3.24 Å) [SbSe₃ trigonal pyramid; 1 more Se at 3.85 Å]. Sb2 has 5 Se (1 at 2.58, 2 at 2.78 and 2 at 2.96 Å) [SbSe₅ square pyramid; 2 more Se at 3.50 Å]. Se1 has 5 Sb (1 at 2.58, 2 at 2.96 and 2 at 3.19 Å). Se2 has 3 Sb (1 at 2.64 and 2 at 2.78 Å). Se3 has 3 Sb (2 at 2.66 and 1 at 3.24 Å, the nearest two 96° apart). The shortest Sb–Sb distance is 3.95 Å.", "The strongest bonds, judged by their lengths, form chains, and the shortest contact between those is Sb–Se at 3.24 Å.", "Formation energy: −0.277 eV per atom, from rhombohedral Sb (space group R-3m) and trigonal Se (space group P3_121).", "Magnetism: no moments.", "r²SCAN had relaxed the crystal to 29.33 Å³ per atom.", "Band gap (HSEsol): 1.38 eV, indirect, from a point near k = (0, 0, 0.18) to a point near k = (0, 0, 0.33). At their nearest, the two edges' k-points lie 0.08 Å⁻¹ apart. The least direct gap is 1.40 eV, at a point near k = (0, 0, 0.22). On this structure r²SCAN's gap is 1.17 eV, and its least direct gap is 1.19 eV. Here k is in the reciprocal axes of the conventional cell."]}, "run_times": {"this_calculation": ["r²SCAN single point, 3 runs (20 atoms): from 18 s (12 k-points) to 90 s (20 k-points, spin-polarised) on 4 vCPUs (Intel Xeon), summing to 2.3 min.", "r²SCAN single point, 2 runs (20 atoms, 96 k-points): 13 to 19 s each on 16 vCPUs.", "r²SCAN relaxation, 3 runs (20 atoms): from 33 s (84 k-points, 2 steps) to 5.5 min (96 k-points, 9 steps) on 16 vCPUs, summing to 9.2 min.", "r²SCAN relaxation (20 atoms, 12 k-points, 6 steps): 3.0 min on 4 vCPUs (Intel Xeon).", "HSEsol relaxation (20 atoms, 12 k-points, 9 steps): 17 min on 32 vCPUs (Intel Xeon).", "HSEsol single point (20 atoms, 12 k-points): 4.6 min on 16 vCPUs (AMD EPYC).", "r²SCAN single point with band energies, 3 runs (20 atoms, 20 k-points): from 23 s (bands at 33 k-points) to 37 s (bands at 58 k-points) on 16 vCPUs (AMD EPYC), summing to 87 s.", "r²SCAN single point with band energies (20 atoms, 20 k-points, bands at 13 k-points): 44 s on 4 vCPUs (Intel Xeon).", "HSEsol single point with band energies (20 atoms, 32 k-points, bands at 5 k-points): 6.3 min on 32 vCPUs (AMD EPYC).", "Together these used 17 vCPU-hours."]}}